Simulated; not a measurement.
{"formula": "Mg5InSn4", "space_group": "P4/mmm", "property": "Mössbauer parameters", "of": {"nucleus": "119Sn"}, "method": {"name": "r²SCAN", "program": "dft", "known_error": "In our tests its isomer shifts missed 27 measured ones by 0.12 mm/s on average, and its splittings were typically a quarter off, and too large for tin(II)."}, "notes": ["The parameters are for atoms at rest. Velocities are for the γ ray of 23.87 keV. The splitting has the sign of eQVzz, for the excited level's tabulated quadrupole moment Q of −132 mb (Stone, IAEA, INDC(NDS)-0833, 2021). A site's number counts its element's sites in the structure's order.", "The isomer shift is against CaSnO₃ or SnO₂, from the density at the nucleus by a straight line that is fitted to the measured shifts of 27 sites. How well it ranks similar crystals hasn't been tested.", "Spin–orbit coupling is left out, which can move the gradients at and beside In and Sn. In our tests it moved some heavy elements' by next to nothing, and Bi's in Bi₂Se₃ by over half.", "The remaining notes are on the crystal's structure and ground state.", "r²SCAN puts grey tin, the reference for Sn, about 0.1 eV per atom too far below white tin, the metal (against the real difference in Mehl et al., arXiv:2010.07168). So a metal's formation energy can be about 0.1 eV too high for each Sn atom, as our fit to measured intermetallics also finds, with a wide scatter. That changes its energy above the hull only where elemental Sn is a competing phase."], "values": {"sites": {"Sn1": {"isomer_shift_mm_per_s": 2.59, "quadrupole_splitting_mm_per_s": -0.23, "Vzz_1e21_V_per_m2": 2.77, "asymmetry": 0, "Vzz_axis": "along c (towards a neighbouring Sn)"}, "Sn2": {"isomer_shift_mm_per_s": 2.55, "quadrupole_splitting_mm_per_s": -0.12, "Vzz_1e21_V_per_m2": 1.46, "asymmetry": 0, "Vzz_axis": "along c (along its bonds to In and Sn)"}}, "mean_isomer_shift_mm_per_s": 2.57}, "structure": {"cell": {"a": 3.729, "c": 16.964}, "sites": [["Mg", "1a", 0, 0, 0], ["Mg", "2g", 0, 0, 0.2015], ["Mg", "2g", 0, 0, 0.4006], ["In", "1d", 0.5, 0.5, 0.5], ["Sn", "2h", 0.5, 0.5, 0.1003], ["Sn", "2h", 0.5, 0.5, 0.3016]], "relaxed_in": "r²SCAN", "starting_structure": "a calculated one from the Alexandria database"}, "ground_state": {"method": "r²SCAN", "program": "dft", "energy_above_hull_meV_per_atom": 144, "magnetic_order": "none"}, "notes_on_the_results": {"notes": ["At Sn2, a coarser mesh of k-points changes the quadrupole splitting by 0.02 mm/s.", "By Löwdin's projections, Sn1's valence shell holds 1.82 s and 3.31 p electrons, of which the p orbital along the axis of Vzz holds 1.04 electrons, and the two across it 1.14 each on average; Sn2's valence shell holds 1.80 s and 3.32 p electrons, of which the p orbital along the axis of Vzz holds 1.05 electrons, and the two across it 1.14 each on average. These counts move charge from anions to cations, so they compare only between sites with like neighbours, and to about 0.03 electron. In our tests an imbalance of under 0.2 electron followed the gradient poorly. In a few test crystals an s electron was worth about +3.6 mm/s of shift, and a p electron −0.4."]}, "run_times": {"this_property": ["r²SCAN single point with electric field gradients, 2 runs (10 atoms): 8 s (864 k-points) and 19 s (1,734 k-points) on 16 vCPUs (AMD EPYC).", "r²SCAN single point (10 atoms, 507 k-points): 34 s on 4 vCPUs (Intel Xeon).", "Together these used 9.5 vCPU-minutes."]}}